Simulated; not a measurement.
{"reaction": "[TiO(H₂O)₅]²⁺ + C₄H₆O₅ ⇌ [TiO(C₄H₆O₅)(H₂O)₄]²⁺ + H₂O", "what": "Exchange of hydroxide, oxide or water for C₄H₆O₅, to give Ti(IV) with 1 × L-malate, at a net charge of +2", "ligand": {"name": "L-malate", "as_a_neutral_molecule": "C₄H₆O₅", "SMILES_without_its_movable_protons,_and_with_its_donors_numbered": "[O-:1][C@@H](CC([O-:4])=[O:5])C([O-:2])=[O:3]"}, "about": "An equilibrium in water at 25 °C and infinite dilution, of the sort that decides what wet etches, cleans and polishes dissolve and keep in solution. A complex here has one central atom, and is given in its lowest form found, with whatever number of bound waters that has. Ions and ligands are crossed to fill series, so many of these species would really precipitate, polymerise or react further, or form too slowly to be seen, and none of that is considered.", "series": ["Exchange of hydroxide, oxide or water for C₄H₆O₅, to give M(IV) with 1 × L-malate, at a net charge of +2", "Exchange of hydroxide, oxide or water for L, with a charge of 0, to give Ti(IV) with 1 × L, at a net charge of +2", "Exchange of hydroxide, oxide or water for C₄H₆O₅, to give Ti(IV) with n × L-malate, at a net charge of +2", "Exchange of hydroxide, oxide or water for C₄H₆O₅, to give Ti(IV) with 1 × L-malate, at a net charge of q"], "method": {"solvent": "There are two models of the water, both inside a continuum. The fuller one gives each solute 12 explicit outer waters, beyond any that are bound to its centre. The other has no outer waters. The continuum has no hydrogen bonds, and hydrates small or highly charged ions too weakly, so without outer waters a reaction that neutralises charge is often too favourable by many powers of ten.", "structures": "The learned potential OrbMol-v2, with a cheap continuum and corrections from DFT, searched the number of bound waters, the donors, the protons' places, the shape and the conformation. The lowest forms were then relaxed in B3LYP-D4 by PySCF, in C-PCM water with SMD's radii, with def2-SVP on H to F, def2-TZVP on heavier atoms (less the main groups' f functions), and diffuse functions on N, chalcogens and halogens. They were ranked by their free energy in ωB97M-V, the main method, less 8 kJ/mol for each bound water, which is our estimate of its gain from outer waters. The lowest was given outer waters, as were any close second and any likely form with one or two more bound waters, which may last only among outer ones. The lowest of those was then taken, by that method and the potential's vibrations, or by DFT's own where those were in doubt. It's used in every method. The model with no outer waters uses the form from which that cluster was begun, which needn't be its own lowest. Except under its clusters, a species is described below as it is with no outer waters.", "outer_waters": "The learned potential searched about 250 arrangements of the outer waters on that form, and B3LYP-D4 relaxed the whole of the likeliest cluster in which the solute keeps its protons and ligands. Its vibrations are from one-sided differences of DFT's forces, less the potential's estimate of their anharmonic error. A solute X has the chemical potential of X(H₂O)₁₂, less that of (H₂O)₁₂ at a twelfth of the liquid's concentration. One minimum so stands for the liquid's many arrangements. Bound waters may come off as it relaxes, which leaves more than 12 outer ones, and those further ones are subtracted at water's own chemical potential. The solute's conformation isn't searched again among the waters, so it may keep an inner hydrogen bond that they would really open. A free ligand, or an ion with only water's ligands, usually has the mean of two or three independent searches. Any CCSD(T) value with outer waters is ωB97M-V's, plus what CCSD(T) changes in the reaction without them, in which each proton is for this counted as H₃O⁺ less H₂O. There is none if a species has another form among the waters.", "free_energies": "All methods share the terms for nuclear motion: a rigid rotor with B3LYP-D4's unscaled harmonic vibrations, from differences of its forces, with Grimme's free-rotor entropy for modes under about 100 cm⁻¹. Small imaginary wavenumbers, which waters' nearly free turns often give, count as real. The terms include the spin's multiplicity and the symmetry number, which for a complex and its clusters is that of its donors on the nearest ideal polyhedron, halved if it's chiral and its ligand isn't. A linear complex has the whole molecule's, if that is larger. Other forms, conformers and orbital degeneracy aren't counted. Solutes are at 1 mol/L, and water is the pure liquid.", "stand_ins": "So it searched again, with a closed-shell element standing in for the centre, for the outer waters of [TiO(H₂O)₅]²⁺, and for the outer waters of [TiO(C₄H₆O₅)(H₂O)₄]²⁺. DFT relaxed both results with the real element, and the second was taken if it was clearly lower or a new form.", "energies": "Final energies are single points by PySCF, in the def2-TZVPD basis with density fitting, in SMD's continuum of water at 25 °C, with SMD18's radii for Br and I and at least 2 Å for each metal. Elements past Kr have def2's scalar-relativistic core potentials, and there is no other relativity, no spin–orbit coupling and no counterpoise correction. The second continuum is C-PCM, with 1.2 times the van der Waals radii (1.32 Å for H, and at least 2.4 Å for metals) and no surface tensions. The values in a vacuum are on the same structures. There most ions with two or more negative charges don't bind their last electrons, which only the basis holds in.", "water": "With outer waters, a water molecule's chemical potential is the step from (H₂O)₁₂ to (H₂O)₁₃, by the means of about 16 searches of each. Without them, it's that of one molecule in the continuum, at 55.34 mol/L.", "properties": "Charges, spins and Wiberg's bond orders are of ωB97M-V's orbitals in SMD, in intrinsic atomic orbitals that are built on the free atoms' Hartree–Fock orbitals. The frontier levels are that calculation's too, where the lowest empty one is often a diffuse state, and the dipole is about the centre of mass.", "tests": "Of 464 species that were searched again with twice the starts, 13 came out over 14 kJ/mol lower with outer waters, which is 2.5 powers of ten in a constant, and 13 as much higher. The largest fall was 25 kJ/mol. Of 925 searches of outer waters on ions that had several, 1 ended over 25 kJ/mol above their middle one, or the lower of two. Such a stray is left out, but wouldn't be noticed in a complex with a ligand, which nearly always has only one. In 189 reactions with no outer waters, ωB97M-V/def2-QZVPPD was 2.9 kJ/mol from the main method on average (4.2% of their free energies' mean size). In 189 reactions with no outer waters, ωB97M-V by Psi4 was 0.9 kJ/mol from the main method on average (1.3% of their free energies' mean size).", "runs": "The runs below include those on rival forms, whose warnings needn't apply to the forms that are used."}, "results": [{"model": "with 12 outer waters", "equation": "[TiO(H₂O)₅]²⁺ + C₄H₆O₅ ⇌ [TiO(C₄H₆O₅)(H₂O)₄]²⁺ + H₂O", "known_error": "We found too few measured constants of this sort to check it. As a rough guide, this is the check of our binding constants. Against 553 binding constants that were measured, or follow from measured constants, ωB97M-V's values with 12 outer waters were 2.5 powers of ten off on average (50% of their mean size), with a mean error of +1.8.", "scatter": "Independent searches of one solute's outer waters scatter by about 6 kJ/mol, which here is a standard deviation of about 1.4 in the value.", "log₁₀ K of exchange": {"ωB97M-V": -0.4, "PBE0-D3(BJ)": -0.1, "r²SCAN-D4": -0.6}, "agreement": "The 3 methods agree in sign, and span 0.5. They share the structures and the model of the water, whose errors aren't in that spread."}, {"model": "with no outer waters", "equation": "[TiO(H₂O)₅]²⁺ + C₄H₆O₅ ⇌ [TiO(C₄H₆O₅)(H₂O)₄]²⁺ + H₂O", "known_error": "We found too few measured constants of this sort to check it. As a rough guide, this is the check of our binding constants. Against 553 binding constants that were measured, or follow from measured constants, ωB97M-V's values with no outer waters were 9.3 powers of ten off on average (185% of their mean size), with a mean error of +9.3.", "log₁₀ K of exchange": {"ωB97M-V": -2.3, "PBE0-D3(BJ)": -1.2, "r²SCAN-D4": -1.6, "LC-ωPBE-D3(BJ)": -1.9}, "agreement": "The 4 methods agree in sign, and span 1.1, or 48% of ωB97M-V's value. They share the structures and the model of the water, whose errors aren't in that spread.", "in_another_continuum": {"ωB97M-V in C-PCM": -1.1}}], "free_energy's_parts_kJ_per_mol": {"ωB97M-V energy in a vacuum": -183.5, "ωB97M-V SMD solvation": 161.7, "B3LYP-D4 nuclear motion, with spin and symmetry": 35.1, "total with no outer waters": 13.2, "ωB97M-V change to the model with outer waters": -10.9, "total with 12 outer waters": 2.4}, "species": [{"species": "[TiO(H₂O)₅]²⁺", "spin": "singlet", "coordination_number": 6, "shape": "octahedral", "opposite_each_other": ["H₂O and H₂O", "H₂O and H₂O", "H₂O and O"], "bonds_to_the_centre": [{"donor": "O", "B3LYP-D4_lengths_Å": [1.616], "ωB97M-V_bond_orders": [2.12]}, {"donor": "H₂O", "B3LYP-D4_lengths_Å": [2.069, 2.074, 2.078, 2.078, 2.309], "ωB97M-V_bond_orders": [0.4, 0.4, 0.39, 0.39, 0.18]}], "ωB97M-V_charges_e": {"Ti": 1.46, "H₂O, on average": 0.22, "O": -0.54}, "most_positive_proton": {"on": "O", "ωB97M-V_charge_e": 0.457, "B3LYP-D4_bond_length_Å": 0.972}, "ωB97M-V_levels_eV": {"highest filled": -12.238, "lowest empty": -0.121}, "ωB97M-V_dipole_D": 10.23, "ωB97M-V_SMD_solvation_energy_kJ_per_mol": -983.9, "B3LYP-D4_zero_point_energy_kJ_per_mol": 331.2, "symmetry_number": 4, "searched": {"relaxations by the learned potential": 264, "constitutions ranked by DFT": 16, "forms that DFT began to relax": 6}, "other_forms": [{"form": "[Ti(OH)₂(H₂O)₄]²⁺", "spin": "singlet", "shape": "octahedral", "donors": {"H₂O": 4, "OH": 2}, "free_energy_above_it_with_no_outer_waters_kJ_per_mol": {"ωB97M-V": 10.5, "PBE0-D3(BJ)": 5.5, "r²SCAN-D4": -2.2, "LC-ωPBE-D3(BJ)": 15.5}}, {"form": "[TiO(H₂O)₆]²⁺", "spin": "singlet", "shape": "pentagonal bipyramidal", "donors": {"O": 1, "H₂O": 6}, "free_energy_above_it_with_no_outer_waters_kJ_per_mol": {"ωB97M-V": 32.3, "PBE0-D3(BJ)": 35.7, "r²SCAN-D4": 27.1, "LC-ωPBE-D3(BJ)": 39.4}}], "forms_compared_with_outer_waters": {"about": "Each is from its own search, and as DFT left it. Their free energies are by ωB97M-V and the learned potential's vibrations, and are unsure by about 10 kJ/mol. ", "forms": [{"form": "[TiO(H₂O)₅]²⁺", "spin": "singlet", "shape": "octahedral", "donors": {"H₂O": 5, "O": 1}, "free_energy_kJ_per_mol": 0}, {"form": "[Ti(OH)₂(H₂O)₄]²⁺", "spin": "singlet", "shape": "octahedral", "donors": {"H₂O": 4, "OH": 2}, "free_energy_kJ_per_mol": 2}, {"form": "[TiO(H₂O)₆]²⁺", "spin": "singlet", "shape": "pentagonal bipyramidal", "donors": {"H₂O": 6, "O": 1}, "free_energy_kJ_per_mol": 41}]}, "its_clusters_with_outer_waters": [{"hydrogen_bonds_given_to_the_outer_waters": 9, "hydrogen_bonds_taken_from_them": 2, "ωB97M-V_charge_on_them_e": 0.73, "B3LYP-D4_bonds_to_the_centre_Å": {"O": [1.625], "H₂O": [2.032, 2.038, 2.077, 2.08, 2.508]}, "ωB97M-V_chemical_potential_less_that_with_no_outer_waters_kJ_per_mol": -43.9}, {"hydrogen_bonds_given_to_the_outer_waters": 10, "hydrogen_bonds_taken_from_them": 2, "ωB97M-V_charge_on_them_e": 0.79, "B3LYP-D4_bonds_to_the_centre_Å": {"O": [1.629], "H₂O": [2.034, 2.04, 2.065, 2.065, 2.54]}, "ωB97M-V_chemical_potential_less_that_with_no_outer_waters_kJ_per_mol": -38.7}]}, {"species": "C₄H₆O₅", "spin": "singlet", "the_ligands'_movable_protons_are_on": {"alcohol O": 1, "carboxyl O (like atom 4)": 1, "carboxyl O (like atom 2)": 1}, "most_positive_proton": {"on": "O", "ωB97M-V_charge_e": 0.433, "B3LYP-D4_bond_length_Å": 0.977}, "ωB97M-V_most_negative_donor's_charge_e": -0.63, "ωB97M-V_levels_eV": {"highest filled": -10.602, "lowest empty": 0.84}, "ωB97M-V_dipole_D": 5.03, "ωB97M-V_SMD_solvation_energy_kJ_per_mol": -75.2, "B3LYP-D4_zero_point_energy_kJ_per_mol": 286.2, "symmetry_number": 1, "searched": {"relaxations by the learned potential": 220, "constitutions ranked by DFT": 2, "forms that DFT began to relax": 5}, "its_clusters_with_outer_waters": [{"hydrogen_bonds_given_to_the_outer_waters": 3, "hydrogen_bonds_taken_from_them": 4, "ωB97M-V_charge_on_them_e": 0.13, "ωB97M-V_chemical_potential_less_that_with_no_outer_waters_kJ_per_mol": -12.7}, {"hydrogen_bonds_given_to_the_outer_waters": 2, "hydrogen_bonds_taken_from_them": 4, "ωB97M-V_charge_on_them_e": 0.09, "ωB97M-V_chemical_potential_less_that_with_no_outer_waters_kJ_per_mol": -6.0}, {"hydrogen_bonds_given_to_the_outer_waters": 3, "hydrogen_bonds_taken_from_them": 6, "ωB97M-V_charge_on_them_e": 0.03, "ωB97M-V_chemical_potential_less_that_with_no_outer_waters_kJ_per_mol": -4.9}]}, {"species": "[TiO(C₄H₆O₅)(H₂O)₄]²⁺", "spin": "singlet", "coordination_number": 6, "shape": "distorted octahedral", "opposite_each_other": ["H₂O and H₂O", "H₂O and H₂O", "O and carboxyl O (like atom 2) of C₄H₆O₅"], "bonds_to_the_centre": [{"donor": "carboxyl O (like atom 2) of C₄H₆O₅", "B3LYP-D4_lengths_Å": [2.439], "ωB97M-V_bond_orders": [0.14]}, {"donor": "O", "B3LYP-D4_lengths_Å": [1.611], "ωB97M-V_bond_orders": [2.12]}, {"donor": "H₂O", "B3LYP-D4_lengths_Å": [2.048, 2.056, 2.084, 2.086], "ωB97M-V_bond_orders": [0.43, 0.42, 0.38, 0.38]}], "ωB97M-V_charges_e": {"Ti": 1.45, "C₄H₆O₅": 0.28, "H₂O, on average": 0.2, "O": -0.54}, "the_ligands'_movable_protons_are_on": {"alcohol O": 1, "carboxyl O (like atom 4)": 1, "carboxyl O (like atom 2)": 1}, "most_positive_proton": {"on": "O", "ωB97M-V_charge_e": 0.456, "B3LYP-D4_bond_length_Å": 0.973}, "ωB97M-V_levels_eV": {"highest filled": -11.226, "lowest empty": -0.057}, "ωB97M-V_dipole_D": 9.61, "ωB97M-V_SMD_solvation_energy_kJ_per_mol": -866.7, "B3LYP-D4_zero_point_energy_kJ_per_mol": 563.8, "symmetry_number": 4, "searched": {"relaxations by the learned potential": 264, "constitutions ranked by DFT": 32, "forms that DFT began to relax": 9}, "other_forms": [{"form": "[Ti(C₄H₅O₅)(OH)(H₂O)₄]²⁺", "spin": "singlet", "shape": "octahedral", "donors": {"alcohol O of C₄H₅O₅": 1, "H₂O": 4, "OH": 1}, "the_ligands'_movable_protons_are_on": {"carboxyl O (like atom 4)": 1, "carboxyl O (like atom 2)": 1}, "free_energy_above_it_with_no_outer_waters_kJ_per_mol": {"ωB97M-V": -12.3, "PBE0-D3(BJ)": -20.0, "r²SCAN-D4": -28.3, "LC-ωPBE-D3(BJ)": -8.5}}, {"form": "[Ti(C₄H₄O₅)(H₂O)₄]²⁺", "spin": "singlet", "shape": "octahedral", "donors": {"alcohol O of C₄H₄O₅": 1, "carboxyl O (like atom 2) of C₄H₄O₅": 1, "H₂O": 4}, "the_ligands'_movable_protons_are_on": {"carboxyl O (like atom 4)": 1}, "free_energy_above_it_with_no_outer_waters_kJ_per_mol": {"ωB97M-V": -6.1, "PBE0-D3(BJ)": -16.3, "r²SCAN-D4": -25.4, "LC-ωPBE-D3(BJ)": -4.3}}], "B3LYP-D4_harmonic_wavenumbers_cm⁻¹": "32 47 60 73 80 99 102 120 129 136 143 162 168 177 182 198 218 236 240 250 268 281 316 327 341 346 375 390 418 449 466 476 500 520 574 598 610 629 632 649 674 702 790 806 840 904 951 974 1039 1049 1121 1184 1199 1221 1257 1286 1304 1377 1382 1414 1442 1570 1574 1598 1600 1739 1759 3069 3073 3082 3127 3344 3677 3723 3723 3727 3771 3779 3783 3802 3806", "B3LYP-D4_atoms_Å": "Ti 0.000 0.000 0.000; O -2.018 -0.206 -3.311; C -2.756 -1.376 -3.010; C -2.354 -2.509 -3.951; C -0.957 -3.045 -3.749; O -0.426 -3.734 -4.753; O -0.316 -2.924 -2.719; C -2.649 -1.727 -1.527; O -2.102 -1.025 -0.692; O -3.280 -2.844 -1.226; H -3.829 -1.188 -3.181; H -2.478 -2.167 -4.988; H -3.039 -3.362 -3.818; O -0.726 -0.723 1.817; O -1.281 1.631 0.204; O 1.369 0.646 0.552; O 0.141 0.467 -1.989; O 0.634 -1.903 -0.451; H -2.579 0.576 -3.183; H -1.009 -3.771 -5.533; H -3.222 -3.026 -0.267; H -0.474 -0.301 2.656; H -1.652 -1.010 1.899; H -2.150 1.623 -0.234; H -0.935 2.538 0.146; H -0.618 0.161 -2.572; H 0.976 0.358 -2.472; H 1.582 -2.110 -0.407; H 0.270 -2.316 -1.276", "forms_compared_with_outer_waters": {"about": "Each is from its own search, and as DFT left it. Their free energies are by ωB97M-V and the learned potential's vibrations, and are unsure by about 10 kJ/mol. ", "forms": [{"form": "[TiO(C₄H₆O₅)(H₂O)₄]²⁺", "spin": "singlet", "shape": "octahedral", "donors": {"carboxyl O (like atom 2) of C₄H₆O₅": 1, "H₂O": 4, "O": 1}, "the_ligands'_movable_protons_are_on": {"alcohol O": 1, "carboxyl O (like atom 4)": 1, "carboxyl O (like atom 2)": 1}, "free_energy_kJ_per_mol": 0}, {"form": "[Ti(C₄H₅O₅)(OH)(H₂O)₄]²⁺", "spin": "singlet", "shape": "octahedral", "donors": {"alcohol O of C₄H₅O₅": 1, "H₂O": 4, "OH": 1}, "the_ligands'_movable_protons_are_on": {"carboxyl O (like atom 4)": 1, "carboxyl O (like atom 2)": 1}, "free_energy_kJ_per_mol": 6}]}, "its_clusters_with_outer_waters": [{"hydrogen_bonds_given_to_the_outer_waters": 9, "hydrogen_bonds_taken_from_them": 3, "ωB97M-V_charge_on_them_e": 0.74, "B3LYP-D4_bonds_to_the_centre_Å": {"carboxyl O (like atom 2) of C₄H₆O₅": [2.506], "O": [1.631], "H₂O": [2.031, 2.033, 2.064, 2.066]}, "ωB97M-V_chemical_potential_less_that_with_no_outer_waters_kJ_per_mol": -69.1}], "the_first_cluster's_B3LYP-D4_atoms_Å": "Ti 0.000 0.000 0.000; O -1.686 -0.887 -3.426; C -2.403 -2.024 -2.986; C -1.894 -3.275 -3.688; C -0.485 -3.692 -3.335; O 0.116 -4.534 -4.142; O 0.101 -3.305 -2.325; C -2.390 -2.088 -1.460; O -2.106 -1.100 -0.796; O -2.756 -3.228 -0.926; H -3.471 -1.922 -3.254; H -1.966 -3.126 -4.775; H -2.547 -4.130 -3.452; O -1.169 -0.417 1.649; O -1.066 1.657 -0.492; O 1.270 0.708 0.739; O 0.481 -0.081 -1.973; O 0.620 -1.971 -0.007; H -2.169 -0.070 -3.143; H -0.432 -4.805 -4.951; H -2.651 -3.168 0.079; H -0.824 -0.206 2.572; H -1.625 -1.304 1.671; H -1.762 1.605 -1.211; H -1.335 2.335 0.192; H -0.208 -0.468 -2.576; H 1.407 -0.362 -2.279; H 0.552 -2.566 0.797; H 0.369 -2.493 -0.800; O -1.833 3.242 1.484; H -2.195 4.123 1.303; H -2.600 2.661 1.708; O 0.578 2.565 2.774; H -0.263 2.905 2.397; H 0.959 2.037 2.041; O -4.894 0.796 -0.709; H -4.460 0.875 0.174; H -5.168 -0.132 -0.773; O -2.881 1.356 -2.401; H -3.687 1.149 -1.850; H -3.116 2.118 -2.953; O 2.886 -0.767 -2.641; H 3.095 -0.601 -3.572; H 2.965 -1.750 -2.522; O -0.206 0.292 3.976; H -0.857 0.439 4.679; H 0.099 1.194 3.679; O -2.234 -2.908 1.654; H -2.867 -3.166 2.342; H -1.364 -3.315 1.902; O 1.308 -2.012 4.149; H 0.843 -1.143 4.123; H 2.248 -1.801 4.044; O 2.880 -3.444 -2.165; H 1.908 -3.557 -2.252; H 3.264 -3.999 -2.862; O -1.228 -5.343 -6.225; H -0.650 -5.814 -6.847; H -1.623 -4.624 -6.745; O 0.354 -3.494 2.126; H 0.789 -4.360 2.119; H 0.734 -2.988 2.898; O -3.564 1.144 1.703; H -4.053 0.909 2.507; H -2.781 0.552 1.690"}], "run_times": ["a search by a learned potential (OrbMol-v2, with a cheap continuum), with single points by B3LYP-D4 in C-PCM water in PySCF, 2 runs (3 to 20 atoms): 18 to 161 s each on 8 vCPUs (AMD EPYC, Intel Xeon).", "relaxation of the likeliest forms by B3LYP-D4 in C-PCM water, in PySCF, 3 runs (15 to 20 atoms): 244 to 337 s each on 8 vCPUs (AMD EPYC).", "a search by a learned potential (OrbMol-v2, with a cheap continuum), with single points and forces by B3LYP-D4 in C-PCM water in PySCF (20 atoms): 174 s on 8 vCPUs (Intel Xeon).", "relaxation of the likeliest forms by B3LYP-D4 in C-PCM water, in PySCF (3 atoms): 17 s on 4 vCPUs (AMD EPYC).", "vibrations by B3LYP-D4 in C-PCM water, in PySCF (3 atoms): 5 s on 4 vCPUs (AMD EPYC).", "def2-TZVPD single points in PySCF, in four functionals in SMD water, and in ωB97M-V also in C-PCM and a vacuum, 10 runs (3 to 20 atoms): 11 to 858 s each on 4 vCPUs (AMD EPYC, Intel Xeon).", "vibrations by B3LYP-D4 in C-PCM water, in PySCF, 8 runs (15 to 29 atoms): 137 to 1,797 s each on 16 vCPUs (AMD EPYC).", "a search for forms with more bound waters by a learned potential (OrbMol-v2, with a cheap continuum), with single points by B3LYP-D4 in C-PCM water in PySCF, 2 runs (20 to 32 atoms): 55 to 165 s each on 8 vCPUs (AMD EPYC).", "a search of outer waters by a learned potential (OrbMol-v2, with a cheap continuum), 11 runs (51 to 65 atoms): 556 to 1,820 s each on 32 vCPUs (AMD EPYC, Intel Xeon).", "relaxation with outer waters by B3LYP-D4 in C-PCM water, in PySCF, 15 runs (51 to 56 atoms): 525 to 1,693 s each on 16 vCPUs (AMD EPYC, Intel Xeon).", "a search of outer waters by a learned potential (OrbMol-v2, with a cheap continuum), with a closed-shell stand-in for the centre, 8 runs (53 to 65 atoms): 1,301 to 2,131 s each on 32 vCPUs (AMD EPYC, Intel Xeon).", "def2-TZVPD single points in PySCF, in three functionals in SMD water, 9 runs (51 to 56 atoms): 850 to 1,744 s each on 16 vCPUs (AMD EPYC, Intel Xeon).", "vibrations with outer waters by B3LYP-D4 in C-PCM water, in PySCF, 14 runs (51 to 65 atoms): 1,261 to 4,025 s each on 32 vCPUs (AMD EPYC, Intel Xeon).", "a search by a learned potential (OrbMol-v2, with a cheap continuum), with single points by B3LYP-D4 in C-PCM water in PySCF (15 atoms): 135 s on 16 vCPUs (AMD EPYC).", "a search by a learned potential (OrbMol-v2, with a cheap continuum), with single points and forces by B3LYP-D4 in C-PCM water in PySCF (32 atoms): 1,176 s on 16 vCPUs (Intel Xeon).", "relaxation of the likeliest forms by B3LYP-D4 in C-PCM water, in PySCF (32 atoms): 1,204 s on 16 vCPUs (Intel Xeon).", "def2-TZVPD single points in PySCF, in four functionals in SMD water, and in ωB97M-V also in C-PCM and a vacuum, 3 runs (26 to 29 atoms): 733 to 1,305 s each on 8 vCPUs (AMD EPYC, Intel Xeon).", "relaxation with outer waters by B3LYP-D4 in C-PCM water, in PySCF, 4 runs (65 atoms): 1,384 to 1,601 s each on 32 vCPUs (AMD EPYC, Intel Xeon).", "def2-TZVPD single points in PySCF, in three functionals in SMD water, 2 runs (65 atoms): 1,416 to 1,846 s each on 32 vCPUs (AMD EPYC)."]}